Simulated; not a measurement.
{"property": "adsorption energy", "adsorbate": "AlMe2Cl", "adsorbate_name": "chlorodimethylaluminium", "adsorbate_formula": "C2H6AlCl", "surface": "bare cubic TaN(100), distorted", "series": ["Adsorption of the methylaluminium chlorides on bare cubic TaN(100), distorted, changing the number of Cl", "Adsorption of compounds of Al on bare cubic TaN(100), distorted, changing the ligands", "Adsorption of AlMe2Cl on the bare (100) faces of cubic nitrides and carbides, changing the compound"], "definition": "The energy of the slab with one adsorbate, less those of the relaxed clean slab and the free adsorbate, so that a negative one means binding. It has no zero-point, thermal or spin–orbit term.", "method": "Plane-wave PAW DFT, with a dipole correction and Gaussian smearing of 0.2 eV, extrapolated to none. r²SCAN+rVV10 relaxed the slabs at a cutoff of 570 eV with a Γ-centred 3×3 mesh. rev-vdW-DF2 and vdW-DF2 each relaxed the lowest structure and its references again, with no search of its own (so a looser form may be lower in it) and with the slab scaled to its own lattice, at 510 eV (570 for vdW-DF2). The free adsorbate is in a box, at Γ with 0.01 eV of smearing, relaxed from a conformer that the learned potential OrbMol chose. The DFT code's cutoffs are the middle of a smooth edge, and its single points have its search for lower electronic states. The slab's runs have no spin.", "slab": "The slab was cut from the bulk crystal, with 3 atomic layers. The lowest is held at the bulk's places. The best arrangements from annealing with the learned potential PET-MAD-S were at most 0.01 eV lower in DFT. Its cell has 48 Ta and 48 N, and one adsorbate on one side, which is 0.65 per nm².", "search": "The learned potential PET-MAD with D3 and another learned potential proposed poses from 240 starts and 72 further moves. DFT took a few steps in 10 trials, and went on to relax 4. The search was for the whole molecule, and didn't look for its reactions, whose products may lie much lower. Starts were put in contact, so a barrier may lie between the gas and a structure here.", "known_errors": "Against 5 measured energies of small molecules on RuO₂, IrO₂ and TiN, r²SCAN+rVV10 failed our check. It missed them by 0.47 eV on average (41% of their mean), mostly binding too strongly. The other methods' errors in the energies were 31% in rev-vdW-DF2, 17% in vdW-DF2 and 36% in RPBE. None of those adsorbates had Al or Cl. Against the RPA on its own structures, on Cu, Ru, Mo and TiN, r²SCAN+rVV10 bound molecules more strongly by 0.42 eV on average (44%, in 38 cases), and atoms and radicals by 0.45 eV (12%, in 17). rev-vdW-DF2 did so by 21% and 13%. In 70 random cases, two searches that were at least as thorough as this one differed by over 0.05 eV in five (by up to 1.2 eV, or about 50%), and in a sixth only one of them found a minimum with the molecule whole. So a lower structure is missed in a few per cent or more. In 25 cases, 1.3 to 2 times the area moved the energy by 0.02 eV on average (1%), and 0.19 at most. On ten metallic faces two more held layers moved CO's and O's energies by 0.06 eV on average (2%), and by 0.13 at most. ", "notes": ["Real cubic TaN has vacancies. This perfect, thin slab distorts, which lifts one top N in four and lowers the energy by about 0.17 eV for each top Ta. That pattern is this cell's, not a measured one, and an adsorbate can change it.", "The energies count from a single molecule, but its vapour can be largely dimers or larger clusters, from which it would bind less strongly.", "The energies here count from a higher, metastable form."], "adsorption_energy_eV": {"r²SCAN+rVV10": -2.8, "rev-vdW-DF2": -2.36, "vdW-DF2": -1.99}, "agreement": "The 3 functionals agree on the sign. They span 0.81 eV, or 29% of r²SCAN+rVV10's value.", "the_same_from_half_of_[AlMe2Cl]2_eV": {"r²SCAN+rVV10": -2.08, "rev-vdW-DF2": -1.72, "vdW-DF2": -1.47}, "log10_of_the_desorption_rate_per_s": {"about": "Only an estimate, which takes the binding energy for the barrier. Its prefactor of 1e16 per second is assumed, and could be off by two or three powers of ten. Each 0.1 eV of error in the energy is about another, and r²SCAN+rVV10 mostly binds too strongly, so the true rate is probably higher, and may lie outside the range. A reaction may come first.", "150 °C": {"r²SCAN+rVV10": -17, "range_over_the_functionals": [-17, -8]}, "300 °C": {"r²SCAN+rVV10": -9, "range_over_the_functionals": [-9, -1]}}, "in_r²SCAN+rVV10": {"geometry": {"about": "A bond here is a distance within 0.4 Å of the sum of two covalent radii, or 0.3 Å with H.", "binding": "Its Cl is bonded to 1 Ta of the surface; its Al is bonded to 1 N of the surface; 1 of its C is bonded to 1 Ta of the surface.", "bonds_to_the_surface": {"adsorbate Cl (which had bonds to 1 Al) to surface Ta (which had 5 N among its neighbours)": {"ang": [2.6], "bond_index_ICOBI": [0.38]}, "adsorbate Al (which had bonds to 2 C and 1 Cl) to surface N (which had bonds to 5 Ta)": {"ang": [1.86], "bond_index_ICOBI": [0.65]}, "adsorbate C (which had bonds to 1 Al and 3 H) to surface Ta (which had 5 N among its neighbours)": {"ang": [2.61], "bond_index_ICOBI": [0.23]}}, "height_of_its_lowest_Cl_over_the_outermost_N_ang": 1.92, "its_most_changed_bonds_free_and_adsorbed_ang": {"Al–Cl": [[2.112, 2.267]], "Al–C": [[1.937, 2.009], [1.937, 1.943]]}, "angles_free_and_adsorbed_deg": {"at its bonded Al": [[116.4, 116.5, 127.1], [106.5, 111.8, 112.9]]}, "largest_move_in_the_slab_but_for_H_ang": {"N": 0.31}, "shortest_distance_to_its_periodic_images_ang": 8.22}, "parts_of_the_energy_eV": {"straining_the_slab": 0.4, "straining_the_adsorbate": 0.94, "joining_the_two_in_those_shapes": -4.14}, "rVV10's_term_within_the_whole_eV": -0.47, "bader_charges_e": {"net_on_the_adsorbate's_atoms": 0.09, "at_its_closest_bonds_before_and_after": {"adsorbate Cl (which had bonds to 1 Al)": [-0.85, -0.8], "adsorbate Al (which had bonds to 2 C and 1 Cl)": [2.36, 2.43], "surface N (which had bonds to 5 Ta)": [-1.67, -1.91], "adsorbate C (which had bonds to 1 Al and 3 H)": [-0.77, -0.81]}}, "dipole_of_the_free_adsorbate_debye": 2.09, "work_function_clean_and_covered_eV": [3.35, 3.43], "d_band_centre_of_the_clean_site_from_the_fermi_level_eV": {"Ta": 0.54}, "other_relaxed_structures": [{"binding": "Its Cl is bonded to 1 Ta of the surface; its Al is bonded to 1 N of the surface; 1 of its C is bonded to 1 Ta of the surface.", "closest_bonds": ["adsorbate Cl (which had bonds to 1 Al) to surface Ta (which had 5 N among its neighbours), 2.61 Å", "adsorbate Al (which had bonds to 2 C and 1 Cl) to surface N (which had bonds to 5 Ta), 1.86 Å"], "energy_from_the_same_zero_eV": -2.74}, {"binding": "Its Cl is bonded to 1 Ta of the surface; its Al is bonded to 1 N of the surface; 1 of its C is bonded to 1 Ta of the surface; 1 of its H is bonded to 1 Ta of the surface.", "closest_bonds": ["adsorbate Cl (which had bonds to 1 Al) to surface Ta (which had 5 N among its neighbours), 2.62 Å", "adsorbate Al (which had bonds to 2 C and 1 Cl) to surface N (which had bonds to 5 Ta), 1.86 Å"], "energy_from_the_same_zero_eV": -2.72}], "structure": {"about": "In Å, from the slab's nearest atom, with z along the outward normal.", "cell_ang": [[12.409, 0.0, 0.0], [0.0, 12.409, 0.0], [0.0, 0.0, 26.0]], "adsorbate": ["Al -0.61 -0.19 1.75", "C 0.59 -0.20 3.28", "H 1.21 0.70 3.31", "H 1.28 -1.05 3.25", "H 0.06 -0.26 4.23", "C -1.85 -1.77 1.73", "H -2.56 -2.30 1.07", "H -2.52 -1.37 2.50", "H -1.26 -2.57 2.19", "Cl -1.92 1.66 1.72"], "nearest_atoms_of_the_slab": ["N 0.00 0.00 0.00", "N -3.24 -3.11 -0.86", "Ta -1.57 -1.46 -0.85", "Ta -1.59 1.47 -0.86", "N -3.32 -0.01 -0.83", "N -0.10 -3.12 -0.63", "Ta -4.94 -1.62 -0.96", "N -3.23 3.10 -0.86", "N -0.09 3.11 -0.65", "Ta -1.58 -4.76 -0.95", "Ta 1.29 -1.45 -0.94", "Ta 1.29 1.44 -0.93", "Ta -4.93 -4.60 -0.95"]}}, "as_the_other_functionals_relaxed_it": {"rev-vdW-DF2": {"lattice_longer_by_percent": 0.4, "binding": "Its Cl is bonded to 1 Ta of the surface; its Al is bonded to 1 N of the surface; 1 of its C is bonded to 1 Ta of the surface; 1 of its H is bonded to 1 Ta of the surface.", "bond_from_its_Cl_to_Ta_ang": 2.6}, "vdW-DF2": {"lattice_longer_by_percent": 2.9, "binding": "Its Cl is bonded to 1 Ta of the surface; its Al is bonded to 1 N of the surface.", "bond_from_its_Cl_to_Ta_ang": 2.65, "note": "Relaxed again without the adsorbate, its slab ended 0.05 eV below its first form in this functional, and its energies count from that lower one."}}, "orbital_levels_from_the_vacuum_eV": {"about": "An empty level within 1.2 eV of the vacuum is left out.", "r²SCAN+rVV10": {"free_adsorbate": {"highest_filled": -6.88}}}, "runs_below": "They are those on the slab with its adsorbate, and any that ran out of memory. The references' had like inputs, and are left out with their warnings. The first steps were stopped after six on purpose, which the DFT code can call a failure.", "run_times": ["run in the DFT code that needed more memory, 16 runs: 62 to 255 s each on 8 vCPUs (AMD EPYC).", "relaxations with a learned potential, and not DFT, 2 runs (106 atoms): 2 to 38 s each on one shared H100.", "anneals by molecular dynamics, and relaxations with a learned potential, and not DFT (106 atoms): 35 s on one shared H100.", "search for poses with the learned potential PET-MAD-S 1.6.0 and D3 (106 atoms): 949 s on 16 vCPUs (AMD EPYC).", "r²SCAN+rVV10 first steps from several poses in the DFT code, 3 runs (106 atoms): 1,083 to 1,784 s each on 16 vCPUs (AMD EPYC).", "r²SCAN+rVV10 relaxation, 4 runs (106 atoms): 835 to 974 s each on 16 vCPUs (AMD EPYC).", "r²SCAN+rVV10 single point, 3 runs (106 atoms): 380 to 804 s each on 16 vCPUs (AMD EPYC).", "rev-vdW-DF2 relaxation (106 atoms): 809 s on 16 vCPUs (AMD EPYC).", "rev-vdW-DF2 single point (106 atoms): 110 s on 16 vCPUs (AMD EPYC).", "vdW-DF2 relaxation (106 atoms): 786 s on 16 vCPUs (AMD EPYC).", "vdW-DF2 single point (106 atoms): 141 s on 16 vCPUs (AMD EPYC)."]}